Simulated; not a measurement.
{"formula": "Cs2CrO4", "space_group": "Pnma", "property": "orbital make-up of the electronic states", "method": {"name": "r²SCAN, with Löwdin's projections of the states", "program": "our DFT code", "known_error": "In our tests on 61 crystals, our DFT code and VASP agreed within 0.05 eV on a centre and 1 point on a share nine times in ten, but another choice of orbitals often changes a share by 10 to 60% of itself, and typically moves a centre by 0.1 eV, or by 0.3 for an early metal's d and 0.7 for a metal's p."}, "notes": ["Our DFT code projects the states on free atoms' orbitals, made orthogonal by Löwdin's method, and our own script averages over energy, so counts and shares are approximate.", "A shell's centre is the mean energy of the middle 80% of its filled states, over all its element's atoms, and its marks are the means around their 10% and 90% points. Its count includes its share of the bonds, so a formally empty shell has one too.", "What a shell has below the lowest energy that is counted, as in the 2s bands of N, O and F, is left out, so its count can be short.", "Energies are from the valence-band top, and states are counted down to −12 eV, or −17 for Cs 5p. A shell may have gaps between its marks, so its centre is a mean and needn't be a level. Weight in a distant band can pull a mark far out, and the centre too.", "The shares of the highest filled and the lowest empty state are means over any states that are degenerate with them. Those within 0.3 eV can differ, since a flatter band nearby can outweigh that state.", "The rest of the states lies in shells that aren't named, such as most elements' outer s, or in no orbital, as between the atoms. Most metals' empty p shells aren't projected on, so their neighbours' counts and shares take in part of that weight.", "The empty d shell of Cs isn't projected on, so the other atoms' shares take in part of that weight.", "These states are calculated without spin–orbit coupling, which would split Cs 5p.", "The remaining notes are on the crystal's structure and ground state.", "In a chromate or an alkali metal's vanadate, the gap in r²SCAN can be too wide, as four were by 15 to 23% in our tests."], "structure": {"cell": {"a": 8.452, "b": 6.295, "c": 11.216}, "sites": [["Cs", "4c", 0.0153, 0.25, 0.1949], ["Cs", "4c", 0.3315, 0.25, 0.9101], ["Cr", "4c", 0.2647, 0.25, 0.5799], ["O", "4c", 0.208, 0.25, 0.4393], ["O", "4c", 0.4583, 0.25, 0.5876], ["O", "8d", 0.1948, 0.0361, 0.6455]], "relaxed_in": "r²SCAN", "starting_structure": "a measured one from the Crystallography Open Database"}, "values": {"filled_shells": {"Cs 5p": {"electrons_per_atom": 5.9, "centre_eV": -5.98, "lower_mark_eV": -6.4, "upper_mark_eV": -5.0}, "Cr 3d": {"electrons_per_atom": 3.9, "centre_eV": -3.06, "lower_mark_eV": -3.6, "upper_mark_eV": -2.9}, "O 2p": {"electrons_per_atom": 4.8, "centre_eV": -1.51, "lower_mark_eV": -3.3, "upper_mark_eV": -0.1}}, "shares_within_0.3_eV_of_the_valence_band_top_percent": {"O 2p": 98, "the rest": 2}, "shares_within_0.3_eV_of_the_conduction_band_bottom_percent": {"Cr 3d": 52, "O 2p": 40, "the rest": 8}, "shares_of_the_highest_filled_state_percent": {"O 2p": 98, "the rest": 2}, "shares_of_the_lowest_empty_state_percent": {"Cr 3d": 51, "O 2p": 37, "the rest": 12}}, "ground_state": {"method": "r²SCAN", "program": "our DFT code", "energy_above_hull_meV_per_atom": 0, "magnetic_order": "none"}, "notes_on_the_results": {"notes": ["The highest energy at which Cs 5p holds most of the states is −5.53 eV, and the next band begins 2.15 eV above that."]}, "run_times": {"this_property": ["Our DFT code, r²SCAN single point with density of states (28 atoms, 36 k-points, 315-point k-mesh for the density of states): 58 s on 16 vCPUs (AMD EPYC)."]}}